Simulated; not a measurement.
{"formula": "Y2MgNi2", "space_group": "Immm", "property": "relaxed structure and formation energy", "method": {"name": "r²SCAN", "program": "dft", "known_error": "On alloys and other crystals with few anions or none in our tests, it missed measured formation enthalpies by 0.05 eV per atom and volumes by 1.5% on average. Its competing phases and elements may have used any of our builds. Put on one zero, their energies agreed within 0.13 meV per atom in nine of ten, but about one magnetic run in fifty ended in another state."}, "notes": ["A learned potential took the relaxation's first steps, and DFT finished it. No distortion of lower symmetry was looked for, except any that an order of spins or orbitals brings, so the crystal may be unstable against one.", "The hull is built from a list of measured and predicted phases of these elements, in the same method. Most of those were relaxed by a learned potential and then loosely by DFT, which in a few left the potential's cell as it was.", "In our tests the cohesive energies of 22 transition metals missed by 0.4 eV per atom on average, and a compound carries its elements' errors in proportion.", "The states at the Fermi level are averaged over about 0.1 eV.", "The formation energy is relative to hcp Y (ferromagnetic in r²SCAN, unlike the real metal; the moments lower that metal by about 40 meV per Y atom), hcp Mg and ferromagnetic fcc Ni."], "values": {"formation_energy_eV_per_atom": -0.296, "energy_above_hull_meV_per_atom": 27, "cohesive_energy_eV_per_atom": 4.15, "band_gap_eV": 0.0, "states_at_fermi_level_per_eV_per_atom": 0.69, "unenhanced_sommerfeld_coefficient_mJ_per_K2_per_mol_of_atoms": 1.62, "density_g_per_cm3": 5.33, "volume_Å3_per_atom": 19.91, "magnetic_order": "none", "dimensions_of_bonding": 3, "is_polar": false, "nearest_neighbours_Å": {"Ni–Ni": 2.37, "Mg–Ni": 2.72, "Y–Ni": 2.88}, "neighbours": {"Y": "6 Ni (2 at 2.88 and 4 at 3.00 Å), 4 Mg (2 at 3.22 and 2 at 3.28 Å) and 5 Y (1 at 3.37 and 4 at 3.63 Å)", "Mg": "4 Ni at 2.72 Å and 8 Y (4 at 3.22 and 4 at 3.28 Å)", "Ni": "1 Ni at 2.37 Å, 2 Mg at 2.72 Å and 6 Y (2 at 2.88 and 4 at 3.00 Å)"}, "lowest_mixture_of_other_formulas": [{"formula": "YMgNi", "space_group": "Cmcm", "share_of_atoms": 0.6, "formation_energy_eV_per_atom": -0.289, "structure_is_by_analogy": true}, {"formula": "YNi", "space_group": "Pnma", "share_of_atoms": 0.4, "formation_energy_eV_per_atom": -0.374, "structure_is_from": "the Materials Project"}], "energy_above_that_mixture_meV_per_atom": 27}, "structure": {"cell": {"a": 4.35, "b": 5.635, "c": 8.122}, "sites": [["Y", "4i", 0, 0, 0.2925], ["Mg", "2b", 0, 0.5, 0.5], ["Ni", "4g", 0, 0.2896, 0]], "relaxed_in": "r²SCAN", "before_relaxation": {"source": "a calculated one from the Alexandria database", "space_group": "Immm", "cell": {"a": 4.312, "b": 5.719, "c": 8.179}, "sites": [["Y", "4i", 0, 0, 0.2934], ["Mg", "2b", 0, 0.5, 0.5], ["Ni", "4g", 0, 0.2887, 0]]}}, "notes_on_the_results": {"notes": ["Another structure of this formula, one from the Materials Project in space group P4/mbm, lies 22 meV per atom below the crystal. That structure has a formation energy of −0.318 eV per atom and 20.2 Å³ per atom, and is listed with 10 atoms in its primitive cell. On its own mesh of k-points, that structure's gap is zero in r²SCAN.", "No lower state came from starting with parallel or opposed spins."]}, "run_times": {"relaxation_and_ground_state": ["The learned potential PET-OMat, first guess at the structure, which DFT may not use (5 atoms): 9 s on 4 vCPUs (AMD EPYC).", "r²SCAN single point, 9 runs: from 9 s (5 atoms, 96 k-points, spin-polarised) to 26 s (10 atoms, 192 k-points, spin-polarised, light settings) on 4 vCPUs (Intel Xeon), summing to 2.4 min.", "r²SCAN single point, 2 runs (10 atoms, 192 k-points, spin-polarised, light settings): 11 to 19 s each on 16 vCPUs (Intel Xeon).", "r²SCAN relaxation (5 atoms, 576 k-points, 6 steps): 11 s on 16 vCPUs (Intel Xeon).", "r²SCAN single point with band energies (5 atoms, 576 k-points, bands at 348 k-points): 14 s on 4 vCPUs (Intel Xeon).", "Together these used 22 vCPU-minutes."]}}